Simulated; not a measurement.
{"formula": "AgSnGeTe3", "space_group": "P2_1/m", "property": "Bader charges", "method": {"name": "r²SCAN+rVV10, with Bader's analysis of the density", "program": "our DFT code", "known_error": "In our tests on over 100 crystals, our DFT code's and VASP's mean charges of an element differed by 0.01 e in the median, and by about 0.3 e at most, in perchlorates, where our DFT code's match a calculation with all the electrons."}, "notes": ["Sites are numbered by element in the order of the structure's list, and are given only where an element's atoms differ by 0.05 e or more.", "A Bader charge is not an oxidation state: in a salt it's usually smaller, and in an alloy it also counts how the atoms share the space.", "Our own script averages the atoms' charges, and gives any maximum of the density on a bond between two like atoms of a non-metal or metalloid to those atoms.", "Electrons between the atoms, as in an electride, count as an atom's unless the density has a maximum there.", "The values leave out spin–orbit coupling."], "structure": {"cell": {"a": 8.572, "b": 4.016, "c": 10.03, "beta": 103.44}, "sites": [["Ag", "2e", 0.0765, 0.25, 0.0915], ["Sn", "2e", 0.209, 0.25, 0.772], ["Ge", "2e", 0.6731, 0.25, 0.6027], ["Te", "2e", 0.0972, 0.25, 0.3718], ["Te", "2e", 0.5562, 0.25, 0.327], ["Te", "2e", 0.7245, 0.25, -0.0049]], "relaxed_in": "r²SCAN+rVV10", "starting_structure": "a calculated one from the Alexandria database"}, "values": {"mean_charges_e": {"Ag": 0.11, "Sn": 0.68, "Ge": 0.39, "Te": -0.39}, "charges_of_unlike_sites_e": {"Te1": -0.36, "Te2": -0.39, "Te3": -0.44}, "mean_basin_volumes_Å3": {"Ag": 20.2, "Sn": 25.1, "Ge": 20.0, "Te": 34.2}}, "ground_state": {"method": "r²SCAN+rVV10", "program": "our DFT code", "energy_above_hull_meV_per_atom": 93, "magnetic_order": "none"}, "run_times": {"this_property": ["Our DFT code, r²SCAN+rVV10 single point with Bader charges (12 atoms, 252 k-points): 31 s on 16 vCPUs (Intel Xeon)."]}}